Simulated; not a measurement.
{"property": "XPS core-level shifts at a defect", "host": "wurtzite GaN", "formula": "GaN", "space_group": "P6_3mc", "defect": "P on a site of N next to a vacancy of N", "symbol": "P_N–v_N(+3)", "charge": 3, "series": ["Core-level shifts of P in wurtzite GaN", "Core-level shifts of the host's atoms around a guest on a site of N next to a vacancy of N in wurtzite GaN"], "method": "Every value is calculated by DFT, and not measured, in the plane-wave PAW program VASP 6.6.1. The cell has 156 sites, on a lattice from r²SCAN in our DFT code, with one mean-value k-point, a cutoff of 410 eV, a finer grid for the density than usual and the PAW files Ga_d_GW, N and P_GW. The start is the lowest state of this charge in an earlier search of many sites, shapes and spins, in r²SCAN and HSE06. Its relaxation is in the meta-GGA r²SCAN, as a closed shell. That state's bonds, charges and core levels are used to choose at most three atoms, within 5.5 Å of the defect. On that structure, r²SCAN, the screened hybrid HSE06 and the GGA PBEsol give each one's binding energy as the difference of two total energies (ΔSCF), without and with a whole core hole. Its electron leaves the cell, the valence electrons relax, and the atoms and the other core electrons are held. The hole has no spin, and there is no spin–orbit coupling. Such an energy holds a constant of the PAW file, so only its shift is given, from a reference in the same supercell. Our own code aligns each cell with the perfect one by its far atoms' core levels, and takes out the potential of a charged defect's images, as Kumagai and Oba's point charges (Phys. Rev. B 89, 195205) in the crystal's calculated static permittivity. Bader charges are from critic2, with the smooth valence density summed in the whole density's basins, so they can differ from all-electron ones. The warm-ups start from neutral atoms' density, which in a charged cell draws a harmless warning from VASP's mixer (BRMIX).", "definitions": "A positive shift is to a higher binding energy. It's that between two peaks of one sample, with one Fermi level, in the limit of few defects. A defect that moves the Fermi level also moves all the peaks together, which isn't counted. A charged defect's own potential is counted, with no screening by free carriers or by a nearby defect of the other sign. The initial-state part is from the Kohn–Sham core level in the ground state, and the screening part is the rest, which is negative where the electrons screen the hole better than at the reference. The final state is the one that an SCF with a closed shell reached, and there are no satellites, widths or intensities. Few atoms lie beside a dilute defect, so a shift doesn't show that its peak could be seen. A small v is a vacancy.", "lab_check": "This method missed its lab check, whose mark was a mean miss of 25%. On 36 shifts of a host's atom with one or two known bonds changed, r²SCAN's mean miss was 0.63 eV, or 56% of the measured shifts' mean size (59% in HSE06 and 52% in PBEsol). Of the 34 that were measured at 0.3 eV or more, it gave 33 the right sign and 1 almost no shift, but it gave the smaller shift of Si–H in silicon the wrong sign. All are lines of O, C, Si, Ge or As, so no metal's line was checked, and none was measured at a lone defect in a bulk crystal. They are of the same bond at a surface, at an interface or in a film, where its strain, screening and charge differ. Our shift was too large in 13 of the 14 where our defect was charged (mostly O–H), and too small in 15 of the 22 where it was neutral. On 6 shifts between two forms of a guest, mostly in heavily doped or implanted samples, r²SCAN's mean miss was 2.55 eV (89%), with every sign right. Most of that miss is from two shifts in SiO₂ between forms of opposite charge, which it made about 2.5 times too large.", "known_error": "In our tests in r²SCAN, a cell about twice as large moved 35 shifts at 16 charged defects by a mean 0.02 eV (1.5% of their mean size) and at most 0.08, and 12 shifts at 6 neutral ones by a mean 0.04 eV (6%) and at most 0.15, at a deep defect in silicon. A cutoff of 600 eV with harder PAW files for the light elements moved 20 shifts by a mean 0.01 eV (0.7%). Like atoms' core levels in the perfect cells differ by up to 0.04 eV, and mostly by under 0.01, so a shift of under 0.1 eV means little. Searching 61 defects again, with three times the random moves, found a lower state at 7 of their 183 stable charges (4%).", "notes": ["In our tests on a few gas molecules, the frozen core of this PAW file for P made P 2p shifts about 8% larger than all-electron ΔSCF's in PySCF."], "lines": [{"line": "P 2p", "atom": "P1", "which": "the defect's own P", "neighbours_in_r²SCAN": "4 Ga at 2.17 to 2.25 Å", "Bader_charge_in_r²SCAN_e": -0.99, "against": "the line of P_Ga(+2) in the same crystal", "shift_eV": {"r²SCAN": -4.67, "HSE06": -4.77, "PBEsol": -4.29}, "agreement_between_methods": "The three methods agree on the sign. They span 0.48 eV, or 10% of their mean size.", "parts_in_r²SCAN_eV": {"initial_state": -4.07, "screening": -0.6}, "alignment_and_images_included_in_r²SCAN_eV": 0.31, "reference_sites_in_r²SCAN": [{"neighbours": "4 N at 1.69 to 1.70 Å", "Bader_charge_e": 3.33}]}, {"line": "Ga 2p", "atom": "Ga2", "which": "the Ga whose bonds the defect changes most, or one of several such, which is on or near a site of its own, 2.2 Å from the nearest part of the defect", "neighbours_in_r²SCAN": "2 N at 1.85 Å and 1 P at 2.17 Å", "Bader_charge_in_r²SCAN_e": 1.26, "against": "the line of Ga in the perfect crystal", "shift_eV": {"r²SCAN": 1.73, "HSE06": 1.85, "PBEsol": 1.65}, "agreement_between_methods": "The three methods agree on the sign. They span 0.20 eV, or 11% of their mean size.", "parts_in_r²SCAN_eV": {"initial_state": 2.14, "screening": -0.41}, "alignment_and_images_included_in_r²SCAN_eV": 0.97, "reference_sites_in_r²SCAN": [{"neighbours": "4 N at 1.95 Å", "Bader_charge_e": 1.61}]}, {"line": "N 1s", "atom": "N12", "which": "of the N at and around the defect, the one with the largest initial-state shift, which is on or near a site of its own, 3.2 Å from the nearest part of the defect", "neighbours_in_r²SCAN": "4 Ga at 1.88 to 2.03 Å", "Bader_charge_in_r²SCAN_e": -1.6, "against": "the line of N in the perfect crystal", "shift_eV": {"r²SCAN": 1.29, "HSE06": 1.34, "PBEsol": 1.26}, "agreement_between_methods": "The three methods agree on the sign. They span 0.08 eV, or 6% of their mean size.", "parts_in_r²SCAN_eV": {"initial_state": 1.43, "screening": -0.14}, "alignment_and_images_included_in_r²SCAN_eV": 0.91, "reference_sites_in_r²SCAN": [{"neighbours": "4 Ga at 1.95 Å", "Bader_charge_e": -1.61}]}], "structure_in_r²SCAN": {"shape": "One P lies on a 4-fold site of N, with 4 Ga at 2.17 to 2.25 Å. A 4-fold site of N is empty, 3.02 Å from the P.", "largest_force_eV_per_Å": 0.04, "triplet_above_the_closed_shell_at_this_structure_and_k_point_eV": 1.44, "nearest_and_most_shifted_atoms": {"columns": "atom, x, y and z (Å from the defect's middle), Bader charge (e), and initial-state shift (eV; Ga 2p, N 1s and P 2p) from its own site in the perfect crystal, or for one of the defect's own atoms from its reference", "rows": ["P1 -0.747 -0.430 1.241 -0.99 -4.07", "Ga2 -1.178 -0.677 -0.876 +1.26 +2.14", "Ga3 1.017 0.579 2.087 +1.48 +1.34", "Ga4 -0.834 -2.533 2.045 +1.46 +1.03", "Ga5 -2.613 0.542 2.047 +1.46 +1.03", "Ga6 0.759 2.638 -0.451 +1.50 +2.04", "Ga7 2.676 -0.670 -0.451 +1.50 +2.04", "Ga8 0.742 0.429 -3.674 +1.51 +1.95", "N9 -0.849 3.169 -1.243 -1.58 +1.43", "N10 2.317 -2.327 -1.241 -1.58 +1.42", "N11 2.361 3.182 -1.243 -1.58 +1.36", "N12 -0.881 -0.504 -3.821 -1.60 +1.43", "N13 2.359 -0.500 -3.834 -1.59 +1.29", "N14 0.752 2.293 -3.837 -1.59 +1.27", "N15 3.944 0.449 -1.245 -1.58 +1.35", "N16 0.814 2.372 1.402 -1.58 +1.30"]}, "references": {"P_Ga(+2)": "One P lies on a 4-fold site of Ga, with 4 N at 1.69 to 1.70 Å."}, "primitive_cell_Å": ["3.1839 0.0000 0.0000", "-1.5920 2.7574 0.0000", "0.0000 0.0000 5.1846"], "supercell_matrix": [[3, -1, 1], [-2, -3, 2], [1, -2, -2]], "nearest_image_Å": 12.6}, "run_times": ["r²SCAN relaxation in VASP, with core levels and a triplet's single point, 2 runs (155 to 156 atoms): 953 to 1,688 s each on 16 vCPUs (AMD EPYC).", "r²SCAN relaxation of the perfect cell in VASP, with core levels (156 atoms): 701 s on 16 vCPUs (AMD EPYC).", "r²SCAN single point in VASP, and its Bader charges in critic2, 3 runs (155 to 156 atoms): 553 to 612 s each on 16 vCPUs (AMD EPYC).", "r²SCAN single points without a core hole and with each, in VASP, from a semilocal warm-up, 4 runs (155 to 156 atoms): 570 to 1,781 s each on 16 vCPUs (AMD EPYC).", "HSE06 single point without a core hole, in VASP, from a semilocal warm-up, 3 runs (155 to 156 atoms): 2,186 to 3,015 s each on 16 vCPUs (AMD EPYC, Intel Xeon).", "HSE06 single point with a core hole, in VASP, from a semilocal warm-up, 6 runs (155 to 156 atoms): 1,786 to 3,425 s each on 16 vCPUs (AMD EPYC, Intel Xeon).", "PBEsol single points without a core hole and with each, in VASP, from a semilocal warm-up, 4 runs (155 to 156 atoms): 486 to 1,303 s each on 16 vCPUs (AMD EPYC).", "PBEsol single point without a core hole, in VASP, from a semilocal warm-up (156 atoms): 181 s on 16 vCPUs (Intel Xeon)."]}